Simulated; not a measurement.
{"formula": "HgZnCr2O8", "space_group": "P-3m1", "property": "band gap", "method": {"name": "HSE06, without phonons or spin–orbit coupling, but for the values that name the coupling", "program": "dft", "known_error": "We have no test on chromates, and in our tests on 35 oxides of other early transition metals with wide gaps, HSE06 lay 1.0 eV above the measured edge of absorption on average."}, "notes": ["The chromate ion also absorbs light below this gap, by an excitation within the ion, so the gap is no edge of absorption.", "The change that spin–orbit coupling makes to the gap is from HSE06 made self-consistent with it."], "values": {"band_gap_eV": 3.1, "gap_type": "indirect", "valence_top_at": "Γ", "conduction_bottom_at": "L", "least_direct_gap_eV": 3.34, "least_direct_gap_at": "M", "band_gap_with_spin_orbit_eV": 3.06, "least_direct_gap_with_spin_orbit_eV": 3.32}, "structure": {"cell": {"a": 5.516, "c": 6.184}, "sites": [["Hg", "1a", 0, 0, 0], ["Zn", "1b", 0, 0, 0.5], ["Cr", "2d", "1/3", "2/3", 0.2055], ["O", "2d", "1/3", "2/3", 0.9498], ["O", "6i", 0.167, 0.833, 0.2881]], "relaxed_in": "r²SCAN", "starting_structure": "a calculated one from the Alexandria database"}, "ground_state": {"method": "r²SCAN", "program": "dft", "energy_above_hull_meV_per_atom": 50, "band_gap_eV": 2.06, "band_gap_with_spin_orbit_eV": 2.02, "magnetic_order": "none"}, "run_times": {"this_property": ["HSE06 single point with band energies, 2 runs (12 atoms, bands at 2 k-points): 9 s (3×3×3 k-mesh) and 20 s (4×4×4 k-mesh) on 16 vCPUs (Intel Xeon).", "HSE06+SOC single point with band energies (12 atoms, 3×3×3 k-mesh, bands at 2 k-points): 90 s on 16 vCPUs (Intel Xeon).", "Together these used 32 vCPU-minutes."]}}